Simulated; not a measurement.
{"material": "amorphous Hf₅₁Sc₃₂La₁₇ oxide", "family": "amorphous high-κ oxides", "design": {"base": "Hf", "second": "La", "second_percent": 17, "third": "Sc", "third_percent": 32, "fourth": null, "fourth_percent": 0, "nitrogen": 0}, "nominal_atomic_percent": {"Hf": 18.51, "La": 6.17, "O": 63.7, "Sc": 11.62}, "method": "One cell of this glass, which learned potentials quenched from the melt and DFT then relaxed. One cell's values scatter about the glass's. Springs kept the hot anions from pairing. So fast a quench leaves more disorder than a real glass has, and the composition may really crystallise or unmix. VASP then calculated the cells in r²SCAN+rVV10 at one k-point, without spin. A cell counts as relaxed if no force is over 0.15 eV/Å. A learned potential proposes how the ions follow a strain or a field, and directions in which it slides are pinned. That can leave one cell's modulus a fifth too high. The moduli are Voigt's averages, an upper bound. Neighbours are counted within 1.32 times the cation's usual distance to its three nearest anions, and their means are over the cations. The mean bond length averages each kind of bond's median. The formation energy is from the elements' crystals and molecules, whose runs had their own cutoff and k-meshes, with no correction. The electrons' responses are plain r²SCAN's. The spectrum is of independent electrons on a finer mesh, with the empty bands raised by HSE06's shift. Tauc's line is fitted where α is 30,000 to 200,000 per cm, and no gap is given where it ends well below the cells' lowest transitions. The index is at 633 nm, from ε∞ in a finite field, with that spectrum's dispersion.", "check_against_measurements": {"summary": "Against measurements on dense films and bulk glasses of oxides and oxynitrides, this method's mean error, and its root-mean-square error in a change, were: density 1% low and 5% (45 cases); Young's modulus 18% low and 21% (29 cases); index 1% high and 3% (34 cases); dielectric constant κ 3% low and 37% (76 cases); Tauc gap 13% low and 23% (31 cases, and 1 with no value). Over amorphous materials of all sorts, they were 1% high and 2% for 50 bond lengths, and 1% high and 13% for 53 coordination numbers. No formation energy or thermal conductivity was compared.", "properties": {"density": {"bar": "met", "least_change_taken_as_resolved": "12%"}, "Young's modulus": {"bar": "missed, with an error in a change of 21% (23% among films), against a bar of 11% and 64% for predicting no change", "least_change_taken_as_resolved": "26%"}, "refractive index": {"bar": "missed, with an error in a change of 4.1% among films, against a bar of 3.5% and 19% for predicting no change", "least_change_taken_as_resolved": "7%"}, "dielectric constant κ": {"bar": "missed, with an error in a change of 37% (45% among films), against a bar of 15% and 90% for predicting no change", "least_change_taken_as_resolved": "57%"}, "Tauc gap": {"bar": "missed, with an error in a change of 23%, against a bar of 9% and 39% for predicting no change", "least_change_taken_as_resolved": "26%"}, "mean bond length": {"bar": "missed, with an error in a change of 2.7% among films, against a bar of 2% and 22% for predicting no change", "least_change_taken_as_resolved": "4%"}, "mean coordination number": {"bar": "missed, with an error in a change of 13% (15% among films), against a bar of 10% and 69% for predicting no change", "least_change_taken_as_resolved": "17%"}}}, "atoms_in_the_cell": {"Hf": 19, "La": 6, "O": 65, "Sc": 12}, "density_g_per_cm3": 7.272, "youngs_modulus_gpa": 116.032, "mean_coordination": 6.189, "mean_bond_length_angstrom": 2.181, "formation_energy_ev_per_atom": -3.765, "static_dielectric_constant": 20.208, "refractive_index": 2.079, "tauc_gap_ev": 5.406, "bulk_modulus_gpa": 111.154, "shear_modulus_gpa": 43.752, "electronic_dielectric_constant": 4.194, "hse06_gap_between_levels_at_gamma_ev": 5.372, "failures": [], "structure_from_the_learned_potential": {"cubic_cell_side_angstrom": 10.984, "positions_angstrom": {"Hf": [[6.234, 10.394, 4.209], [6.083, 8.41, 6.502], [10.881, 1.686, 8.586], [6.226, 5.948, 3.835], [1.509, 1.149, 1.253], [3.764, 6.758, 8.98], [0.296, 7.25, 8.673], [0.461, 3.655, 2.859], [1.173, 4.404, 10.263], [6.245, 4.87, 6.888], [8.886, 6.326, 6.803], [1.999, 10.325, 9.509], [5.934, 2.559, 4.032], [1.226, 9.612, 3.257], [7.659, 2.753, 1.384], [0.068, 6.785, 1.292], [8.842, 8.127, 3.489], [9.395, 0.575, 3.153], [7.081, 10.124, 0.931]], "La": [[3.723, 4.44, 1.553], [6.913, 0.55, 8.759], [3.742, 8.253, 1.201], [2.809, 9.493, 6.392], [8.912, 2.75, 5.839], [9.865, 10.016, 6.471]], "O": [[4.64, 6.417, 10.728], [2.996, 0.746, 10.757], [1.829, 5.783, 0.648], [5.486, 2.372, 8.718], [10.471, 6.809, 3.333], [9.5, 7.677, 5.478], [0.915, 1.758, 3.225], [7.727, 3.113, 10.378], [7.344, 10.037, 5.923], [8.359, 0.786, 1.202], [0.412, 8.848, 9.944], [7.816, 6.516, 2.525], [7.937, 9.903, 2.922], [7.609, 6.069, 10.127], [1.812, 2.997, 8.715], [5.417, 10.024, 2.258], [4.827, 4.228, 3.685], [6.9, 7.879, 4.494], [1.463, 8.163, 1.8], [6.364, 3.114, 5.939], [10.466, 4.279, 4.553], [7.459, 1.192, 4.086], [2.078, 4.72, 3.305], [8.369, 9.897, 10.21], [6.516, 8.323, 0.253], [0.474, 0.572, 10.424], [4.935, 5.111, 8.339], [5.132, 5.935, 5.565], [6.146, 4.387, 0.903], [3.245, 2.059, 2.264], [1.907, 8.185, 4.473], [4.299, 7.855, 7.429], [5.827, 0.238, 10.861], [10.927, 2.749, 6.911], [9.088, 1.061, 7.927], [7.01, 6.819, 7.43], [2.659, 10.494, 1.999], [7.331, 3.976, 3.199], [9.425, 2.609, 2.613], [3.791, 3.545, 10.437], [9.84, 0.858, 5.085], [3.352, 0.109, 8.241], [1.996, 5.762, 6.011], [6.493, 9.276, 8.295], [1.959, 10.839, 4.746], [10.469, 3.336, 9.76], [0.747, 10.89, 7.927], [0.814, 8.214, 6.987], [4.825, 9.389, 5.251], [9.62, 8.304, 1.309], [1.24, 3.14, 0.896], [3.033, 8.552, 9.838], [9.329, 7.773, 8.278], [10.277, 9.604, 3.974], [10.678, 5.641, 7.337], [2.704, 3.138, 5.661], [5.01, 6.633, 2.406], [4.766, 0.96, 4.376], [1.953, 5.842, 8.826], [5.94, 1.97, 1.991], [8.136, 4.462, 7.751], [10.944, 10.829, 1.852], [10.239, 4.897, 1.701], [10.611, 5.945, 10.231], [7.871, 5.386, 5.255]], "Sc": [[6.522, 6.381, 0.795], [9.048, 5.033, 3.355], [0.616, 6.939, 5.236], [4.466, 0.683, 1.409], [8.906, 4.596, 9.65], [5.713, 3.99, 9.936], [7.594, 8.064, 9.42], [1.328, 4.121, 6.99], [10.161, 9.913, 0.138], [3.304, 4.878, 4.892], [2.73, 1.599, 4.268], [3.587, 1.984, 9.12]]}}, "structure_relaxed_by_dft": {"cubic_cell_side_angstrom": 10.985, "positions_angstrom": {"Hf": [[6.237, 10.389, 4.21], [6.066, 8.391, 6.494], [10.883, 1.68, 8.591], [6.227, 5.94, 3.839], [1.509, 1.152, 1.248], [3.77, 6.746, 8.977], [0.301, 7.247, 8.68], [0.453, 3.656, 2.85], [1.192, 4.394, 10.266], [6.261, 4.863, 6.892], [8.892, 6.328, 6.811], [2.01, 10.324, 9.516], [5.939, 2.553, 4.035], [1.219, 9.619, 3.247], [7.663, 2.752, 1.395], [0.068, 6.792, 1.28], [8.841, 8.13, 3.484], [9.393, 0.564, 3.159], [7.075, 10.126, 0.932]], "La": [[3.724, 4.434, 1.567], [6.898, 0.543, 8.743], [3.734, 8.225, 1.193], [2.788, 9.489, 6.388], [8.919, 2.76, 5.832], [9.867, 10.013, 6.472]], "O": [[4.654, 6.393, 10.725], [2.996, 0.754, 10.748], [1.832, 5.791, 0.655], [5.489, 2.396, 8.726], [10.474, 6.815, 3.32], [9.497, 7.673, 5.469], [0.925, 1.76, 3.216], [7.734, 3.12, 10.391], [7.359, 10.024, 5.914], [8.369, 0.782, 1.206], [0.406, 8.848, 9.955], [7.818, 6.512, 2.53], [7.932, 9.899, 2.914], [7.609, 6.066, 10.124], [1.804, 2.984, 8.714], [5.418, 10.029, 2.257], [4.839, 4.23, 3.708], [6.887, 7.885, 4.483], [1.456, 8.177, 1.791], [6.381, 3.11, 5.937], [10.487, 4.318, 4.562], [7.462, 1.183, 4.068], [2.071, 4.729, 3.319], [8.354, 9.897, 10.208], [6.505, 8.325, 0.245], [0.474, 0.575, 10.428], [4.944, 5.12, 8.34], [5.146, 5.948, 5.578], [6.157, 4.391, 0.92], [3.251, 2.063, 2.263], [1.88, 8.184, 4.469], [4.29, 7.851, 7.426], [5.824, 0.243, 10.859], [10.919, 2.756, 6.923], [9.088, 1.054, 7.935], [7.014, 6.818, 7.43], [2.655, 10.503, 1.99], [7.344, 3.959, 3.211], [9.443, 2.611, 2.635], [3.762, 3.559, 10.426], [9.843, 0.86, 5.086], [3.36, 0.098, 8.243], [1.998, 5.769, 6.017], [6.491, 9.272, 8.285], [1.957, 10.839, 4.735], [10.484, 3.33, 9.773], [0.757, 10.892, 7.931], [0.816, 8.213, 6.995], [4.82, 9.416, 5.271], [9.612, 8.311, 1.306], [1.25, 3.149, 0.91], [3.026, 8.537, 9.831], [9.335, 7.768, 8.281], [10.266, 9.615, 3.965], [10.691, 5.644, 7.331], [2.713, 3.148, 5.675], [5.008, 6.63, 2.408], [4.763, 0.96, 4.364], [1.958, 5.835, 8.827], [5.942, 1.972, 1.989], [8.15, 4.474, 7.754], [10.946, 10.832, 1.852], [10.228, 4.9, 1.695], [10.622, 5.944, 10.235], [7.866, 5.392, 5.255]], "Sc": [[6.537, 6.388, 0.801], [9.049, 5.035, 3.36], [0.603, 6.919, 5.228], [4.464, 0.684, 1.409], [8.914, 4.586, 9.662], [5.696, 4.01, 9.952], [7.588, 8.065, 9.414], [1.325, 4.123, 6.987], [10.152, 9.93, 0.137], [3.301, 4.892, 4.9], [2.729, 1.602, 4.276], [3.583, 1.987, 9.101]]}}, "run_times": ["melt and quench on the learned potential PET-MAD-S 1.6 (with VASP's single points, to correct its pressure), 6 runs (99 to 102 atoms): 7,744 to 9,690 s each on 4 vCPUs (AMD EPYC).", "r²SCAN+rVV10 relaxation in VASP, 6 runs (99 to 102 atoms): 639 to 3,854 s each on 16 vCPUs (AMD EPYC, Intel Xeon).", "r²SCAN response to a field in VASP, 4 runs (99 to 102 atoms): 2,729 to 5,316 s each on 16 vCPUs (AMD EPYC).", "r²SCAN+rVV10 force constants in VASP, 4 runs (99 to 102 atoms): 1,146 to 2,600 s each on 16 vCPUs (AMD EPYC).", "r²SCAN+rVV10 elastic constants in VASP, 5 runs (99 to 102 atoms): 1,391 to 3,482 s each on 16 vCPUs (AMD EPYC, Intel Xeon).", "HSE06 levels in VASP, 4 runs (99 to 102 atoms): 309 to 584 s each on 16 vCPUs (AMD EPYC).", "r²SCAN optical spectrum in VASP, 4 runs (99 to 102 atoms): 1,211 to 1,811 s each on 16 vCPUs (AMD EPYC).", "r²SCAN+rVV10 elastic constants in VASP, with no result: 2,197 s on 16 vCPUs (AMD EPYC)."]}